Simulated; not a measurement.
{"film": "amorphous In–Zn oxide (In:Zn = 5:1)", "defect": "an oxygen vacancy", "method": "Plane-wave PAW DFT in VASP 6.6.1, with the potentials In_d, Ga_d_GW, Zn, O and H, at 450 eV, in a periodic amorphous cell of about 72 metal atoms, made self-consistent at the one k-point (¼, ¼, ¼). Each run begins with a rough one in PBEsol, which in a charged cell gives a BRMIX warning, as it starts from neutral atoms. Every run is a single point at a structure that r²SCAN relaxed in our DFT code, in a cell that a learned potential had quenched. A defect's structure is a minimum from a search about one site. It needn't be the lowest there, nor its charge the stable one. The cell has one defect for about 100 O, and a uniform background cancels any charge. Its O are matched to the perfect film's by the least movement, which also names any vacant site, and a distance from the defect is from the nearest of that site and its H. r²SCAN and LAK are meta-GGAs, and HSE06 is a screened hybrid. A shift is a core electron's binding energy, as XPS sees it, less its element's mean in the perfect cell. An initial-state shift has no hole, and is that of the depth of r²SCAN's 1s level, for the metals too. A shift with the hole comes from the cost in total energy of taking an electron from one atom's O 1s, In 3d, Ga 2p or Zn 2p shell and out of the cell, while the valence electrons relax, without spin, and the atoms and the other core electrons are held. That cost less the 1s level's depth is set against its mean over eight O, or two atoms of that metal, drawn at random from the perfect cell, and the difference is added to the initial-state shift. A defect's cell is aligned with the perfect one on the levels of the half of the atoms that lie furthest from the defect. The atoms described are any hydroxyl's O, the nearest metal to any H on metal and, where electrons are trapped, the nearby metal or pair of metals whose spheres gain most s electrons in r²SCAN. Beside an H, those must also match the metals that hold the electrons in our DFT code. If that leaves no O or no metal, the most changed one is added, which is that within 4 Å whose 1s level the defect moves most, up or down. In, Ga and Zn count as bonded to O within 2.65, 2.35 and 2.5 Å, and to H within 2.45, 2.2 and 2.25, and H to O within 1.3.", "film's_making": "The film is modelled by 7 cubic, periodic and stoichiometric cells of 174 atoms, with no surface and no hydrogen of their own. A learned potential cooled each from a melt, at 30 K/ps from 1,900 to 700 K, at no pressure. Most compositions were cooled more slowly, but those like this one then tend to crystallise. 1 more of this film's cells was dropped for beginning to crystallise. r²SCAN relaxed the cells to zero pressure, though a cube keeps a shear stress of about 1 GPa, and aged them: it put a vacancy (neutral, and +2) or a proton at each O, or a hydride beside each metal atom, relaxed, undid that and relaxed again, and kept any form that was over 0.04 eV lower with no O–O or metal–metal bond. A wider search can still find lower ones. A sputtered or ALD film isn't made so, and its structure may differ.", "known_errors": "An initial-state shift can have the wrong sign beside a defect: in our first 450 or so defects, r²SCAN's hole added 0.4 to 1.0 eV at a hydroxyl, and took 0.3 to 1.0 eV from a metal with trapped electrons, 0.2 ± 0.1 from a hydride's metal and 0.1 ± 0.2 from an O beside a vacancy. Beside a charged defect that was alone, with no free carriers, the shifts would be roughly 0.2 eV higher for each positive charge and lower for each negative one, which can be 100% of them, and that isn't added. The few drawn atoms leave the zero of the shifts with a hole unsure by about 0.04 eV, or 8% of a shift of 0.5 eV. In five defects' cells, a cutoff of 600 eV or four k-points moved r²SCAN's shifts by at most 0.01 eV, or 2% of their mean size. Between gases, such shifts were within about 5% of those of PySCF with all electrons, though each metal had only two or three gases. No larger cell was tried, and no second code has repeated a film.", "lab_check": "Against hydroxyls' measured O 1s shifts in eight crystalline hydroxides and oxyhydroxides, r²SCAN's were 14% (0.16 eV) off on average, mostly too small, which passes our bar of 25%. LAK's and HSE06's were 12% off. In amorphous InGaZnO₄, ZnGa₂O₄ and ZnAl₂O₄, seven separations of O 1s from a metal's line, less the same in that metal's own oxide, were 92% (0.23 eV) off in r²SCAN, which misses that bar, though the sources themselves scatter by 0.1 to 0.3 eV. The shifts of metal–metal bonds in GaSe and InSe had the right sign and were 33% too small, but are too few for a test. No shift at a vacancy or a hydride was checked.", "series": "XPS shifts: oxygen vacancies in amorphous In–Zn oxide (In:Zn = 5:1)", "cell": {"name": "cell 5, site 143", "atoms_with_no_defect": "In60 Zn12 O102", "side_Å": 13.24, "film's_density_g/cm³": 6.63}, "charge": "0", "metals_about_the_vacant_site_in_the_perfect_film": "In2Zn2", "atoms_within_4_Å_of_the_defect_or_described_below,_by_their_numbers_in_this_cell,_xyz_in_Å": "the vacant site: 0.00 0.00 0.00; In 38: -1.01 -0.70 0.97; Zn 67: 1.48 0.78 0.83; In 40: 0.98 -1.61 -1.15; Zn 71: -0.61 1.42 -2.16; O 87: -0.54 -2.65 0.11; O 148: 0.33 -0.09 -2.70; O 98: 0.54 2.06 1.96; O 119: 2.79 -0.60 -1.17; O 162: -0.45 -0.84 3.00; O 157: 2.59 -0.54 1.91; O 102: -2.43 1.71 -1.48; O 75: -3.17 -0.28 1.05; O 171: 2.71 1.98 -0.29; O 96: -2.29 -1.49 -1.97; O 131: -0.21 3.22 -1.66; O 123: 2.27 -2.98 -0.06; In 6: -3.65 -0.11 -1.16; O 86: 0.09 -2.86 -2.58; In 3: -0.40 1.18 3.71", "about_this_form": ["In r²SCAN this form's highest filled level lies over the conduction edge or within 0.3 eV of it, so in a larger cell the band may take its electrons."], "atoms": [{"line": "O 1s of atom 148", "is": "the most changed O within 4 Å", "neighbours_(and_how_many_O_each_metal_has)": "Zn at 1.86 Å (4 O), Zn at 2.01 Å (5 O), In at 2.12 Å (5 O), In at 2.27 Å (5 O)", "from_the_defect_Å": 2.72, "in_the_perfect_film": "Zn at 1.91 Å (4 O), Zn at 1.94 Å (5 O), In at 2.07 Å (5 O), In at 2.34 Å (6 O)", "moved_from_there_Å": 0.13, "initial-state_shift_in_r²SCAN_eV": 0.41, "of_which_the_change_from_the_perfect_film_eV": 0.42, "shift_with_the_hole_eV": {"r²SCAN": 0.4, "LAK": 0.35, "HSE06": 0.36}}, {"line": "In 3d of atom 38", "is": "a metal with a share of the trapped electrons", "neighbours": "O at 2.11, 2.18 and 2.20 Å; nearest metal Zn at 2.90 Å", "from_the_defect_Å": 1.57, "in_the_perfect_film": "O at 2.07, 2.12, 2.16, 2.16 and 2.20 Å; nearest metal Zn at 2.88 Å", "moved_from_there_Å": 0.62, "s_electrons_gained_in_r²SCAN": 0.16, "initial-state_shift_in_r²SCAN_eV": 0.57, "of_which_the_change_from_the_perfect_film_eV": 0.67, "shift_with_the_hole_eV": {"r²SCAN": -0.17, "LAK": -0.19, "HSE06": -0.21}}], "other_atoms_within_4_Å": {"columns": "the atom (and its neighbours), its distance from the defect in Å, its initial-state shift in r²SCAN, and the change in that from the perfect film, in eV", "rows": ["Zn 67 (3 O, was 4 O) 1.87 0.82 0.83", "In 40 (5 O, was 6 O) 2.21 0.16 0.44", "Zn 71 (4 O) 2.65 0.43 0.56", "O 87 (In4) 2.70 0.13 0.24", "O 98 (In2Zn) 2.90 -0.29 0.22", "O 119 (In3) 3.08 -0.24 0.25", "O 162 (In3) 3.15 -0.26 0.23", "O 157 (In3Zn) 3.26 0.19 0.04", "O 102 (In2Zn2) 3.31 0.04 0.08", "O 75 (In2Zn2) 3.35 0.71 0.12", "O 171 (In3Zn) 3.37 0.39 0.07", "O 96 (In3) 3.37 -0.39 0.03", "O 131 (In3Zn) 3.63 0.09 0.06", "O 123 (In3) 3.75 -0.43 0.08", "In 6 (6 O) 3.83 0.07 0.06", "O 86 (In4) 3.85 0.16 0.08", "In 3 (6 O) 3.92 -0.57 0.16"]}, "initial-state_shifts_in_r²SCAN_of_the_cell's_101_O": {"mean_change_from_the_perfect_film_of_the_13_within_4_Å_eV": 0.15, "greatest_eV": {"here": 0.94, "at_the_same_sites_in_the_perfect_film": 0.91}, "number_over_+0.8_eV": {"here": 1, "at_the_same_sites_in_the_perfect_film": 1}}, "mean_seconds_for_one_hole_on_16_vCPUs,_with_the_last_two_starting_from_r²SCAN's_orbitals": {"the start in PBEsol": 234, "r²SCAN": 338, "LAK": 456, "HSE06": 2563}, "run_times": ["r²SCAN ground state, with core levels and field gradients, in VASP, 2 runs (173 to 174 atoms): 475 to 568 s each on 16 vCPUs (AMD EPYC).", "single points with a core hole in r²SCAN, then LAK, then HSE06, in VASP, 2 runs (173 atoms): 2,885 to 4,301 s each on 16 vCPUs (AMD EPYC).", "LAK ground state, with core levels and field gradients, in VASP (173 atoms): 1,001 s on 16 vCPUs (AMD EPYC).", "HSE06 ground state, with core levels and field gradients, in VASP (173 atoms): 3,181 s on 16 vCPUs (AMD EPYC)."]}